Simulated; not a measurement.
{"formula": "Zn5SeS4", "space_group": "I-4m2", "property": "surface energy and band edges", "of": {"face": "(0 0 1)", "terminations": ["half a plane of Zn, with S at 1.33 Å, Zn at 2.66 Å, S at 3.99 Å, Zn at 5.32 Å, S at 6.65 Å, Zn at 7.98 Å and S at 9.32 Å beneath it as cut", "half a plane of Zn, with Se at 1.48 Å beneath it as cut"]}, "method": {"name": "r²SCAN on a slab, with HSE06 for the band edges that are marked so", "program": "dft", "known_error": "In our tests on ten faces, ionisation energies were on average 0.4 eV off in HSE06 and 0.8 in r²SCAN, and up to 1.1 and 1.7 too low (MgO), and seven faces' affinities 0.3 and 0.4 eV off on average, and up to 0.9 and 1.2; the surface energy is untested."}, "notes": ["The cut leaves half of one plane on each side, and a face that ends in a whole plane can have very different values.", "The cut breaks 6.7 Zn–S (2.34 Å) and 6.7 Zn–Se (2.43 Å) bonds per nm², for the two new faces together.", "The slab's two sides differ, so its energy and stress are their means, and any pair of numbers is in the order of the terminations.", "The slab is bare and stoichiometric. A learned potential (PET-OMat) chose its cut and starting positions, from which r²SCAN relaxed it, with its middle held. A reconstruction may have been missed.", "The remaining notes are on the crystal's structure and ground state.", "The gap in r²SCAN is typically 20 to 30% too narrow, by our tests."], "caution": "Some of these results are doubtful; see the notes after them.", "structure": {"cell": {"a": 3.851, "c": 27.201}, "sites": [["Zn", "2a", 0, 0, 0], ["Zn", "4e", 0, 0, 0.1957], ["Zn", "4e", 0, 0, 0.4022], ["Se", "2c", 0, 0.5, 0.25], ["S", "4f", 0, 0.5, 0.0489], ["S", "4f", 0, 0.5, 0.6468]], "relaxed_in": "r²SCAN", "starting_structure": "a calculated one from the Materials Project", "slab": {"atoms": 40, "thickness_A": 27.2, "surface_cell": {"a": 5.45, "b": 5.45, "gamma": 90.0}}}, "values": {"mean_surface_energy_J_per_m2": 0.71, "ionisation_energy_eV": [5.72, 5.66], "electron_affinity_eV": [3.29, 3.23], "ionisation_energy_hse06_eV": [6.08, 6.03], "electron_affinity_hse06_eV": [3.03, 2.98], "mean_tensile_surface_stress_averaged_over_directions_N_per_m": -0.3, "outer_atoms_move_out_from_slab_middle_A": [{"Zn": -1.06}, {"Zn": -1.19}]}, "ground_state": {"method": "r²SCAN", "program": "dft", "energy_above_hull_meV_per_atom": 6, "magnetic_order": "none"}, "notes_on_the_results": {"notes": ["Relaxing moves Zn atoms by up to 1.2 Å, so the values are of a face that has rearranged, and may no longer end as it was cut.", "Another cut of this face gives 0.77 J/m², as the mean of its two sides.", "Another cut of this face gives 0.77 J/m²."]}, "run_times": {"this_property": ["The learned potential PET-OMat, first guess at the structure, which DFT may not use (10 atoms): 7 s on 4 vCPUs (AMD EPYC).", "The learned potential PET-OMat, screening and relaxations of candidate slabs, 4 runs (at most 128 atoms): from 34 s (1 face) to 5.9 min (14 faces) on 16 vCPUs, summing to 8.2 min.", "r²SCAN relaxation in a fixed cell, 9 runs (cell with vacuum): from 9 s (20 atoms, 9 k-points, 3 steps) to 79 s (90 atoms, 5 k-points, 5 steps) on 16 vCPUs (AMD EPYC), summing to 5.0 min.", "r²SCAN relaxation in a fixed cell (20 atoms, 9 k-points, cell with vacuum, 3 steps): 20 s on 4 vCPUs (AMD EPYC).", "r²SCAN single point, 16 runs: from 16 s (40 atoms, 16 k-points, cell with vacuum) to 5.1 min (50 atoms, 60 k-points, cell with vacuum) on 16 vCPUs (AMD EPYC), summing to 17 min.", "r²SCAN single point, 10 runs: from 12 s (20 atoms, 9 k-points, cell with vacuum) to 35 s (20 atoms, 16 k-points, cell with vacuum) on 4 vCPUs (AMD EPYC), summing to 4.0 min.", "r²SCAN single point with band energies, 5 runs (cell with vacuum): from 53 s (40 atoms, 16 k-points, bands at 28 k-points) to 3.5 min (90 atoms, 6 k-points, bands at 15 k-points) on 16 vCPUs (AMD EPYC), summing to 9.8 min.", "r²SCAN single point with band energies (10 atoms, 49 k-points, bands at 1 k-point): 9 s on 4 vCPUs (AMD EPYC).", "HSE06 single point (10 atoms, 49 k-points): 15 s on 16 vCPUs (AMD EPYC).", "HSE06 single point, 5 runs (cell with vacuum): from 1.9 min (20 atoms, 9 k-points) to 67 min (60 atoms, 3 k-points) on 16 vCPUs (AMD EPYC), summing to 2.0 h.", "Together these used 43 vCPU-hours.", "These runs were for 7 cuts of its faces together."]}}